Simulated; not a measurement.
{"title": "SiH₂CH₃* → SiH* + CH₄(g), at two bonded surface atoms (Ge–SiH₂CH₃ and Ge–H) on otherwise H-covered Ge(110)", "sort": "elimination from an adsorbed fragment", "process": "epitaxy on Ge from the vapour, or its doping, pretreatment or contamination", "equation": "SiH₂CH₃* → SiH* + CH₄(g)", "surface": "H-covered Ge(110): unreconstructed. Each dangling bond bears H, except at the reacting site. The site is two bonded surface atoms (Ge and Ge), of which the first bears SiH₂CH₃ and the second H. In the equation, * marks a group on the surface.", "series": [{"series": "elimination from an adsorbed fragment, as the reaction changes (crystal: Ge; face: (110); cover of the other sites: H; site: two bonded surface atoms)", "what_changes": "the reaction", "here": "SiH₂CH₃* → SiH* + CH₄(g), at two bonded surface atoms (Ge–SiH₂CH₃ and Ge–H)"}, {"series": "elimination from an adsorbed fragment, as the crystal changes (reaction: SiH₂CH₃* → SiH* + CH₄(g); face: (110); cover of the other sites: H; site: two bonded surface atoms)", "what_changes": "the crystal", "here": "Ge, at two bonded surface atoms (Ge–SiH₂CH₃ and Ge–H)"}, {"series": "elimination from an adsorbed fragment, as the face changes (reaction: SiH₂CH₃* → SiH* + CH₄(g); crystal: Ge; cover of the other sites: H)", "what_changes": "the face", "here": "(110), at two bonded surface atoms (Ge–SiH₂CH₃ and Ge–H)"}], "method": {"slab": "The slab has 5 atomic layers, and was built at the bulk's r²SCAN+rVV10 lattice constants. Its lowest layer is held, as is the underside's ending of H. The top's reconstruction and cover were chosen, and weren't tested against others. For this record DFT relaxed all but the 24 held atoms of the slab's 90 (Ge₆₀SiCH₂₈), in a periodic cell of 12.00 by 11.31 Å at 90° (1.36 nm²) that is 27.5 Å high.", "dft": "Plane-wave PAW DFT in our DFT code, with a cutoff of 510 eV (around which the plane waves fade out), a 2×2 mesh of k-points shifted from Γ by 0.5 and 0.5 of a step, Gaussian smearing of 0.02 eV and a dipole correction. Each gas is one molecule in a box, at the same cutoff. Structures were converged on r²SCAN+rVV10's own forces, to 0.03 eV/Å unless a doubt says otherwise, by our optimiser, in which a learned potential only chooses the next point. Each energy is then a single point with a search for lower electronic states, magnetic ones included. The values in HSE06-D3(BJ), rev-vdW-DF2, RPBE and ωB97M-V are such single points on r²SCAN+rVV10's structures, and not those methods' own minima or saddles. RPBE has no dispersion term, so can put a state that dispersion binds, as it does a large adsorbed molecule, far too high.", "search": "Paths were searched with the potential PET-MAD (PET-MAD-S 1.6, learned from r²SCAN without spin), with D3(BJ) added. From 1 choice of reacting atoms it relaxed 112 poses with the bonds half made, tried to climb from 16 of them to saddles, and drove the bonds from 10 other starts, and found 9 paths, repeats included. 2 of the lowest paths were then tried in DFT. The record gives one that runs downhill from the gas if there is one, and otherwise the lowest, preferring those without side reactions. Each saddle has a negative curvature in DFT, and was followed down on both sides. A lower path, or another reaction altogether, may exist.", "clusters": "A value “on a cluster” is the slab's in ωB97M-V, plus the named method's less ωB97M-V's on CH12Ge2Si, which is cut from each structure around the reacting atoms, with H on its 6 cut bonds. A gas is its own cluster. Those runs are our DFT code's, all-electron and scalar-relativistic, with the functionals in x2c-TZVPPall with added diffuse functions, and with no counterpoise correction. CCSD(T) is on restricted Hartree–Fock orbitals, with a frozen core and frozen natural orbitals, in x2c-TZVPPall, and MP2 adds the step to x2c-QZVPPall with diffuse functions, without extrapolating. Whatever the cluster leaves out, such as most of a molecule's binding by dispersion, stays the hybrid's. As a test of the cut, the change from r²SCAN+rVV10 to ωB97M-V in the barrier differs by 0.00 eV between cluster and slab, or 0% of that value.", "zero_point_terms": "They are harmonic, from the vibrations of 9 atoms at and around the reacting bonds, with all the others held. Each is for r²SCAN+rVV10's own states, and needn't suit a method whose value is between others.", "warnings": "The optimiser's points go through the program's interface for dynamics, which can warn of a trajectory's energy whenever the search jumps to an unrelated structure. A real change of electronic state at a given structure shows against its single point, and is then listed as a doubt."}, "known_errors": ["This sort of step hasn't been checked against measurements. Where 17 of our saddles' energies from the gas were set against experiments, mostly for small molecules on silicon and metals, r²SCAN+rVV10 was off by 0.38 eV on average (70% of their mean size), and too low in 16. On the same structures the error was 0.30 eV (55%) in rev-vdW-DF2, 0.28 eV (51%) in RPBE.", "In 94 random steps of this kind, a second search with two to four times the tries found a path more than 0.1 eV lower, or one with no barrier, in 6, where barriers averaged 1.0 eV. Six slower ones hadn't ended, and neither search can find a mechanism that wasn't among its routes.", "On our structures, mostly of non-metals, VASP's single points repeated 133 of r²SCAN+rVV10's barriers to 0.008 eV on average (1% of their mean size), and 159 reaction energies to 0.012 eV (1%). A finer k-mesh moved such values by under 0.01 eV on average (under 1%), and by 0.17 eV at most.", "Energies are electronic ones, extrapolated to no smearing, with no zero-point, thermal or entropy terms and no spin–orbit coupling. They hold for this slab and coverage, and the slab's size wasn't varied for this case."], "reacting_bonds": {"site_and_mechanism": "the group's CH₃ leaves with one of its own H atoms", "bonds_to_form": ["C85–H89"], "bonds_to_break": ["Si84–C85", "Si84–H89"]}, "outcome": "One saddle was found on the path.", "values": [{"quantity": "barrier", "definition": "The energy of the saddle less that of the path's start. In RPBE, another of the path's saddles or minima gives a larger value, which is the one given.", "eV": {"r²SCAN+rVV10": 2.76, "CCSD(T) on a cluster": 2.92, "HSE06-D3(BJ)": 2.81, "rev-vdW-DF2": 2.57, "RPBE": 2.63, "ωB97M-V": 2.95}, "agreement": "The slab's 4 methods with dispersion span 0.38 eV, or 14% of r²SCAN+rVV10's value.", "zero_point_term_to_add_eV": {"r²SCAN+rVV10": -0.08}}, {"quantity": "reverse barrier", "definition": "The energy of the saddle less that of the path's end.", "eV": {"r²SCAN+rVV10": 1.07, "CCSD(T) on a cluster": 1.01, "HSE06-D3(BJ)": 1.15, "rev-vdW-DF2": 1.21, "RPBE": 1.29, "ωB97M-V": 1.07}, "agreement": "The slab's 4 methods with dispersion span 0.14 eV, or 13% of r²SCAN+rVV10's value.", "zero_point_term_to_add_eV": {"r²SCAN+rVV10": -0.02}}, {"quantity": "reaction energy", "definition": "The energy of the products apart less that of the surface before the step. It's negative where the step releases energy. The surface after was relaxed from this path's end, and may not be in its lowest form.", "eV": {"r²SCAN+rVV10": 1.8, "CCSD(T) on a cluster": 2.04, "HSE06-D3(BJ)": 1.81, "rev-vdW-DF2": 1.48, "RPBE": 1.27, "ωB97M-V": 2.01}, "agreement": "The slab's 4 methods with dispersion agree on the sign, and span 0.53 eV, or 29% of r²SCAN+rVV10's value. RPBE, without dispersion, has the same sign as r²SCAN+rVV10.", "zero_point_term_to_add_eV": {"r²SCAN+rVV10": -0.07}}, {"quantity": "reaction energy to the lowest product found", "definition": "The same equation's energy, to the lowest product of a separate search over sites and conformers, which a learned potential proposed and DFT relaxed. No path to that product was calculated. This case's series take this value. Its route or site, before it relaxed: the group's CH₃ leaves with one of its own H atoms. In it Si84 is bonded to H90, H81 and Ge8.", "eV": {"r²SCAN+rVV10": 1.73, "HSE06-D3(BJ)": 1.75, "rev-vdW-DF2": 1.4, "RPBE": 1.2, "ωB97M-V": 1.99}, "agreement": "The slab's 4 methods with dispersion agree on the sign, and span 0.59 eV, or 34% of r²SCAN+rVV10's value. RPBE, without dispersion, has the same sign as r²SCAN+rVV10."}, {"quantity": "reaction energy before anything leaves", "definition": "The energy of the path's end less that of the surface before the step.", "eV": {"r²SCAN+rVV10": 1.67, "CCSD(T) on a cluster": 1.89, "HSE06-D3(BJ)": 1.65, "rev-vdW-DF2": 1.36, "RPBE": 1.34, "ωB97M-V": 1.85}, "agreement": "The slab's 4 methods with dispersion agree on the sign, and span 0.49 eV, or 29% of r²SCAN+rVV10's value. RPBE, without dispersion, has the same sign as r²SCAN+rVV10.", "zero_point_term_to_add_eV": {"r²SCAN+rVV10": -0.04}}, {"quantity": "desorption energy of what leaves", "definition": "The energy of the products apart less that of the path's end. It includes the surface's relaxation afterwards, and no barrier to it was searched for.", "eV": {"r²SCAN+rVV10": 0.13, "CCSD(T) on a cluster": 0.16, "HSE06-D3(BJ)": 0.16, "rev-vdW-DF2": 0.12, "RPBE": -0.07, "ωB97M-V": 0.16}, "agreement": "The slab's 4 methods with dispersion agree on the sign, and span 0.04 eV, or 31% of r²SCAN+rVV10's value. RPBE, without dispersion, has the opposite sign to r²SCAN+rVV10.", "zero_point_term_to_add_eV": {"r²SCAN+rVV10": -0.03}}], "rate_constants": {"about": "log₁₀ of rates in s⁻¹ over one saddle at one site, by harmonic transition-state theory. Each takes its method's energies, and r²SCAN+rVV10's quantum vibrations of the atoms that the zero-point terms cover, with those under 50 cm⁻¹ raised to that. The spread is that of the methods with dispersion. It isn't the whole error, since tunnelling, other paths, anharmonic motion and the other atoms' entropy are left out. None is given where a barrier is too low for the theory, or from a molecule that the method binds by under 3kT. They haven't been checked against measurements, and aren't rates of growth or etching.", "tables": [{"of": "From the path's start over the saddle.", "rates": [{"celsius": 300, "log10_per_second": {"r²SCAN+rVV10": -10.2, "CCSD(T) on a cluster": -11.6, "HSE06-D3(BJ)": -10.7, "rev-vdW-DF2": -8.6, "RPBE": -8.9, "ωB97M-V": -11.8}, "spread_in_decades": 3.2}, {"celsius": 400, "log10_per_second": {"r²SCAN+rVV10": -6.6, "CCSD(T) on a cluster": -7.8, "HSE06-D3(BJ)": -7.0, "rev-vdW-DF2": -5.2, "RPBE": -5.5, "ωB97M-V": -8.0}, "spread_in_decades": 2.8}, {"celsius": 500, "log10_per_second": {"r²SCAN+rVV10": -4.0, "CCSD(T) on a cluster": -5.0, "HSE06-D3(BJ)": -4.3, "rev-vdW-DF2": -2.8, "RPBE": -3.0, "ωB97M-V": -5.2}, "spread_in_decades": 2.4}]}]}, "states": {"about": "All of these are r²SCAN+rVV10's, unless a key names another method. An atom's number is its place in the cell, and a bonded neighbour is any atom within about 1.3 times the sum of the covalent radii, which at a saddle can be a mere contact. Energies count from the surface before the step, with any arriving gas far away. An imaginary wavenumber is from DFT's curvature along a direction that the optimiser's model gave, so its size is a lower limit. Stiff vibrations are the harmonic ones above 1300 cm⁻¹, of the atoms around the reacting bonds alone. Bader's charges are left out where their basins were doubtful, and on a slab with covalent bonds between like atoms, where their signs can mislead. Löwdin's are on another scale, and are too positive by the electrons that their orbitals miss, as their mean shows. A slab's gap and edges are those of the whole thin slab at its k-points, surface states and underside included, so they aren't the material's own. Those points omit Γ, so they can overstate even the slab's gap, and serve only to compare states. Where a molecule has no bound empty level, its LUMO is a state of its box. The dipole is the whole cell's, and is positive where its positive end is on top.", "in_order": [{"state": "the surface before the step", "is": "a minimum", "energy_eV": 0.0, "lengths_Å": {"C85–H89": 2.76, "Si84–C85": 1.87, "Si84–H89": 1.49}, "stiff_vibrations_per_cm": [1449, 1452, 2045, 2198, 2207, 3029, 3108, 3116], "bonded_neighbours_Å": {"Si84": "H89 1.49, H90 1.49, C85 1.87, Ge8 2.39", "C85": "H88 1.09, H87 1.09, H86 1.09, Si84 1.87", "H89": "Si84 1.49"}, "loewdin_charges_e": {"Si84": 0.63, "C85": -0.75, "H89": -0.09, "mean of all atoms": 0.03}, "gap_eV": {"r²SCAN+rVV10": 2.11, "HSE06-D3(BJ)": 2.46}, "band_edges_from_the_vacuum_eV": {"r²SCAN+rVV10": {"highest_filled": -4.78, "lowest_empty": -2.67}, "HSE06-D3(BJ)": {"highest_filled": -4.96, "lowest_empty": -2.5}}, "dipole_e_Å": 0.14}, {"state": "the path's start", "is": "a minimum", "energy_eV": -0.02, "lengths_Å": {"C85–H89": 2.77, "Si84–C85": 1.87, "Si84–H89": 1.48}, "stiff_vibrations_per_cm": [1452, 1453, 2030, 2190, 2214, 3026, 3107, 3111], "bonded_neighbours_Å": {"Si84": "H89 1.48, H90 1.49, C85 1.87, Ge8 2.39", "C85": "H87 1.09, H88 1.09, H86 1.09, Si84 1.87", "H89": "Si84 1.48"}, "loewdin_charges_e": {"Si84": 0.63, "C85": -0.75, "H89": -0.09, "mean of all atoms": 0.03}, "gap_eV": {"r²SCAN+rVV10": 2.1, "HSE06-D3(BJ)": 2.46}, "dipole_e_Å": 0.14}, {"state": "the saddle", "is": "a saddle", "energy_eV": 2.74, "lengths_Å": {"C85–H89": 1.52, "Si84–C85": 2.28, "Si84–H89": 1.52}, "angles_deg": {"Si84–C85–H89": 41, "Si84–H89–C85": 97}, "imaginary_wavenumber_per_cm": 1176, "stiff_vibrations_per_cm": [1439, 1456, 2018, 2121, 2169, 3050, 3155, 3172], "bonded_neighbours_Å": {"Si84": "H90 1.49, H89 1.52, C85 2.28, Ge8 2.39", "C85": "H86 1.09, H88 1.09, H87 1.09, Si84 2.28", "H89": "Si84 1.52"}, "loewdin_charges_e": {"Si84": 0.18, "C85": -0.56, "H89": 0.11, "mean of all atoms": 0.03}, "gap_eV": {"r²SCAN+rVV10": 2.05, "HSE06-D3(BJ)": 2.42}, "dipole_e_Å": 0.17}, {"state": "the path's end", "is": "a minimum", "energy_eV": 1.67, "lengths_Å": {"C85–H89": 1.09, "Si84–C85": 3.62, "Si84–H89": 3.11}, "bonded_neighbours_Å": {"Si84": "H90 1.52, H80 1.76, Ge8 2.48", "C85": "H86 1.09, H88 1.09, H87 1.09, H89 1.09", "H89": "C85 1.09"}, "loewdin_charges_e": {"Si84": 0.09, "C85": -0.64, "H89": 0.2, "mean of all atoms": 0.03}, "gap_eV": {"r²SCAN+rVV10": 1.33, "HSE06-D3(BJ)": 1.74}, "dipole_e_Å": -0.08, "other_bonds_since_the_reactants": "H80–Si84 formed"}, {"state": "the surface after the step", "is": "a minimum", "stiff_vibrations_per_cm": [1386, 2026], "bonded_neighbours_Å": {"Si84": "H90 1.52, H80 1.75, Ge8 2.48"}, "loewdin_charges_e": {"Si84": 0.09, "mean of all atoms": 0.03}, "gap_eV": {"r²SCAN+rVV10": 1.3, "HSE06-D3(BJ)": 1.71}, "band_edges_from_the_vacuum_eV": {"r²SCAN+rVV10": {"highest_filled": -5.1, "lowest_empty": -3.79}, "HSE06-D3(BJ)": {"highest_filled": -5.26, "lowest_empty": -3.55}}, "dipole_e_Å": -0.12, "other_bonds_since_the_reactants": "H80–Si84 formed"}, {"state": "the leaving gas", "is": "a molecule of CH₄", "lengths_Å": {"C85–H89": 1.09}, "bonded_neighbours_Å": {"C85": "H88 1.09, H87 1.09, H86 1.09, H89 1.09", "H89": "C85 1.09"}, "loewdin_charges_e": {"C85": -0.65, "H89": 0.21, "mean of all atoms": 0.04}, "homo_lumo_gap_eV": {"r²SCAN+rVV10": 9.74, "HSE06-D3(BJ)": 10.18}}]}, "structures": {"about": "Positions in Å of the reacting groups and the atoms that hold them, with the vacuum along +z. The slab is periodic in its plane, so two bonded atoms may be printed a cell apart. The minima and saddles are r²SCAN+rVV10's.", "the path's start": "Ge8 3.99 5.67 15.25; H80 1.97 9.02 16.44; Si84 3.82 6.65 17.43; C85 4.73 5.54 18.63; H86 4.59 5.89 19.65; H87 4.36 4.51 18.57; H88 5.80 5.52 18.41; H89 4.34 8.03 17.49; H90 2.37 6.69 17.76", "the saddle": "Ge8 3.99 5.65 15.25; H80 1.99 9.03 16.44; Si84 3.91 6.89 17.30; C85 4.28 4.99 18.51; H86 3.92 5.13 19.52; H87 3.61 4.34 17.94; H88 5.29 4.59 18.49; H89 4.86 6.39 18.38; H90 2.52 6.82 17.82", "the path's end": "Ge8 3.89 5.86 15.32; H80 2.58 8.78 16.35; Si84 3.48 7.49 17.15; C85 4.24 4.52 19.07; H86 3.70 4.87 19.95; H87 3.54 4.33 18.27; H88 4.78 3.61 19.31; H89 4.96 5.29 18.77; H90 2.15 6.80 17.45"}, "run_times": ["relaxations with the learned potential PET-MAD and D3(BJ) (90 atoms): 25 s on 8 vCPUs (AMD EPYC).", "search for the step's paths with the learned potential PET-MAD and D3(BJ) (90 atoms): 2,384 s on 16 vCPUs (AMD EPYC).", "r²SCAN+rVV10 relaxation in our DFT code, with the learned potential PET-MAD choosing the steps, 5 runs (85 to 90 atoms): 61 to 107 s each on 16 vCPUs (AMD EPYC, Intel Xeon).", "r²SCAN+rVV10 single point in our DFT code, with a search for lower electronic states, 9 runs (85 to 90 atoms): 182 to 632 s each on 16 vCPUs (AMD EPYC).", "r²SCAN+rVV10 search for saddles and their ends in our DFT code, with the learned potential PET-MAD choosing the steps (90 atoms): 1,578 s on 16 vCPUs (AMD EPYC).", "search for the lowest product with the learned potential PET-MAD and D3(BJ) (90 atoms): 85 s on 16 vCPUs (Intel Xeon).", "r²SCAN+rVV10 relaxation of a molecule in our DFT code, with the learned potential PET-MAD choosing the steps (5 atoms): 34 s on 8 vCPUs (AMD EPYC).", "r²SCAN+rVV10 single point of a molecule in our DFT code, with a search for lower electronic states (5 atoms): 72 s on 8 vCPUs (Intel Xeon).", "rev-vdW-DF2 single point in our DFT code, with a search for lower electronic states, 2 runs (85 to 90 atoms): 152 to 167 s each on 16 vCPUs (AMD EPYC, AMD EPYC 9755).", "RPBE single point in our DFT code, with a search for lower electronic states, 2 runs (85 to 90 atoms): 68 to 109 s each on 16 vCPUs (AMD EPYC).", "HSE06-D3(BJ) single point in our DFT code, with a search for lower electronic states (85 atoms): 701 s on 16 vCPUs (AMD EPYC).", "ωB97M-V single point in our DFT code, with a search for lower electronic states (85 atoms): 2,802 s on 16 vCPUs (AMD EPYC).", "rev-vdW-DF2 single point of a molecule in our DFT code, with a search for lower electronic states (5 atoms): 19 s on 8 vCPUs (AMD EPYC).", "RPBE single point of a molecule in our DFT code, with a search for lower electronic states (5 atoms): 13 s on 8 vCPUs (AMD EPYC).", "HSE06-D3(BJ) single point of a molecule in our DFT code, with a search for lower electronic states (5 atoms): 19 s on 8 vCPUs (AMD EPYC).", "ωB97M-V single point of a molecule in our DFT code, with a search for lower electronic states (5 atoms): 55 s on 8 vCPUs (AMD EPYC).", "HSE06-D3(BJ) single point in our DFT code, with a search for lower electronic states (90 atoms): 26 s on one H200.", "ωB97M-V single point in our DFT code, with a search for lower electronic states (90 atoms): 66 s on one H200.", "rev-vdW-DF2 single points on 4 structures in our DFT code, with a search for lower electronic states (90 atoms): 477 s on 16 vCPUs (AMD EPYC).", "RPBE single points on 4 structures in our DFT code, with a search for lower electronic states (90 atoms): 556 s on 16 vCPUs (Intel Xeon).", "HSE06-D3(BJ) single points on 4 structures in our DFT code, with a search for lower electronic states (90 atoms): 89 s on one H200.", "ωB97M-V single points on 4 structures in our DFT code, with a search for lower electronic states (90 atoms): 250 s on one H200.", "r²SCAN+rVV10 force constants by finite differences in our DFT code, 5 runs (85 to 90 atoms): 538 to 1,475 s each on 16 vCPUs (AMD EPYC, Intel Xeon).", "r²SCAN+rVV10 force constants by finite differences in our DFT code (5 atoms): 97 s on 8 vCPUs (AMD EPYC).", "single points of a molecule or a capped cluster in HSE06-D3(BJ), ωB97M-V, r²SCAN+rVV10, in a triple-zeta basis, in our DFT code, 6 runs (5 to 16 atoms): 7 to 14 s each on 8 vCPUs (AMD EPYC, Intel Xeon).", "CCSD(T) of a molecule or a capped cluster in a triple-zeta basis, with MP2 in a quadruple-zeta one, in our DFT code, 6 runs (5 to 16 atoms): 6 to 115 s each on 8 vCPUs (AMD EPYC, Intel Xeon)."]}